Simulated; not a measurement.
{"formula": "YAg3In2", "space_group": "C2/m", "property": "orbital make-up of the electronic states", "method": {"name": "r²SCAN, with Löwdin's projections of the states", "program": "our DFT code", "known_error": "In our tests on 61 crystals, our DFT code and VASP agreed within 0.05 eV on a centre and 1 point on a share nine times in ten, but another choice of orbitals often changes a share by 10 to 60% of itself, and typically moves a centre by 0.1 eV, or by 0.3 for an early metal's d and 0.7 for a metal's p."}, "notes": ["Our DFT code projects the states on free atoms' orbitals, made orthogonal by Löwdin's method, and our own script averages over energy, so counts and shares are approximate.", "A shell's centre is the mean energy of the middle 80% of its filled states, over all its element's atoms, and its marks are the means around their 10% and 90% points. Its count includes its share of the bonds, so a formally empty shell has one too.", "Energies are from the Fermi level, and states are counted down to −12 eV, or −17 for Y 4d, In 5s and In 5p. A shell may have gaps between its marks, so its centre is a mean and needn't be a level. Weight in a distant band can pull a mark far out, and the centre too.", "Densities of states are of both spins, and are converged to about 5%, except beside narrow peaks and in dips. Those at the Fermi level are averaged over about 0.1 eV, so beside a steep edge they take in its tail.", "The rest of the states lies in shells that aren't named, such as most elements' outer s, or in no orbital, as between the atoms. Most metals' empty p shells aren't projected on, so their neighbours' counts and shares take in part of that weight.", "The d shell of Y is wide enough to take in part of the neighbours' states, so its weight in the filled states and at the Fermi level can be too high.", "These states are calculated without spin–orbit coupling, which would split In 5p."], "values": {"filled_shells": {"Y 4d": {"electrons_per_atom": 2.0, "centre_eV": -2.08, "lower_mark_eV": -6.1, "upper_mark_eV": -0.2}, "Ag 4d": {"electrons_per_atom": 9.8, "centre_eV": -5.14, "lower_mark_eV": -6.0, "upper_mark_eV": -4.2}, "In 5s": {"electrons_per_atom": 1.2, "centre_eV": -6.0, "lower_mark_eV": -8.1, "upper_mark_eV": -1.8}, "In 5p": {"electrons_per_atom": 2.6, "centre_eV": -2.71, "lower_mark_eV": -6.2, "upper_mark_eV": -0.5}}, "states_at_the_fermi_level_per_eV_per_atom": 0.39, "mean_states_per_eV_per_atom_in_ranges_from_the_fermi_level": {"−1.5 to 0 eV": 0.44, "−0.3 to 0 eV": 0.37, "0 to 0.3 eV": 0.37, "0 to 1.5 eV": 0.39}, "shares_at_the_fermi_level_percent": {"In 5p": 38, "Y 4d": 37, "Ag 4d": 7, "In 5s": 5, "the rest": 13}, "states_at_the_fermi_level_per_eV_per_atom_of_its_element": {"Y 4d": 0.88, "Ag 4d": 0.053, "In 5s": 0.059, "In 5p": 0.44}}, "structure": {"cell": {"a": 17.125, "b": 4.598, "c": 6.727, "beta": 104.5}, "sites": [["Y", "4i", 0.1163, 0, 0.156], ["Ag", "4i", 0.0712, 0, 0.6628], ["Ag", "4i", 0.3045, 0, 0.0801], ["Ag", "4i", 0.371, 0, 0.5049], ["In", "4i", 0.2339, 0, 0.6595], ["In", "4i", 0.4829, 0, 0.2]], "relaxed_in": "r²SCAN", "starting_structure": "a calculated one from the Alexandria database"}, "ground_state": {"method": "r²SCAN", "program": "our DFT code", "energy_above_hull_meV_per_atom": 32, "magnetic_order": "none"}, "notes_on_the_results": {"notes": ["Within 1.5 eV of the Fermi level the density of states, per eV and atom and averaged over about 0.1 eV, is highest (0.54) at −0.90 eV. Within 1.5 eV of the Fermi level it is lowest (0.33) at +0.55 eV."]}, "run_times": {"this_property": ["Our DFT code, r²SCAN single point with density of states (12 atoms, 384 k-points, 2,250-point k-mesh for the density of states): 2.5 min on 16 vCPUs (Intel Xeon)."]}}